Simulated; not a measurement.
{"formula": "LiLaCe2N4", "space_group": "Cmcm", "property": "band gap", "method": {"name": "HSE06, without phonons or spin–orbit coupling, but for the values that name the coupling", "program": "dft", "known_error": "In our three tests on gaps that end in an empty f level, HSE06 without spin–orbit coupling lay 0 to 1.1 eV above the measured optical gap."}, "notes": ["Coordinates of k are in the reciprocal axes of the conventional cell."], "values": {"band_gap_eV": 1.78, "gap_type": "indirect", "valence_top_at": "zone-boundary point k = (0.5, 0.5, 0)", "conduction_bottom_at": "zone-boundary point k = (0, 1, 0)", "least_direct_gap_eV": 2.03, "least_direct_gap_at": "zone-boundary point k = (0, 1, 0)", "band_gap_with_spin_orbit_eV": 1.7}, "structure": {"cell": {"a": 3.57, "b": 11.562, "c": 11.541}, "sites": [["Li", "4c", 0, 0.162, 0.25], ["La", "4c", 0, 0.897, 0.25], ["Ce", "8f", 0, 0.368, 0.5582], ["N", "4a", 0, 0, 0], ["N", "4c", 0, 0.5519, 0.25], ["N", "8f", 0, 0.2618, 0.1118]], "relaxed_in": "r²SCAN", "starting_structure": "a calculated one from the Alexandria database"}, "ground_state": {"method": "r²SCAN", "program": "dft", "energy_above_hull_meV_per_atom": 0, "band_gap_eV": 1.1, "magnetic_order": "none"}, "notes_on_the_results": {"notes": ["The gap with spin–orbit coupling is HSE06's, less the 0.08 eV that the coupling takes from the gap in r²SCAN on this structure."]}, "run_times": {"this_property": ["HSE06 single point with band energies (16 atoms, 96 k-points, bands at 1 k-point): 2.9 min on 16 vCPUs (AMD EPYC).", "r²SCAN+SOC single point with band energies (16 atoms, 48 k-points, with a search for the band edges over many further k-points): 24 s on 16 vCPUs (Intel Xeon).", "Together these used 52 vCPU-minutes.", "Of these, the runs added for a study of the band edges with spin–orbit coupling (methods run: r²SCAN+SOC) used 6.4 vCPU-minutes.", "A calculation may also rest on runs that weren't added for it."]}}